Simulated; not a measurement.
{"formula": "K2OsCdH6", "space_group": "P-3m1", "property": "orbital make-up of the electronic states", "method": {"name": "r²SCAN, with Löwdin's projections of the states", "program": "our DFT code", "known_error": "In our tests on 61 crystals, our DFT code and VASP agreed within 0.05 eV on a centre and 1 point on a share nine times in ten, but another choice of orbitals often changes a share by 10 to 60% of itself, and typically moves a centre by 0.1 eV, or by 0.3 for an early metal's d and 0.7 for a metal's p."}, "notes": ["Our DFT code projects the states on free atoms' orbitals, made orthogonal by Löwdin's method, and our own script averages over energy, so counts and shares are approximate.", "A shell's centre is the mean energy of the middle 80% of its filled states, over all its element's atoms, and its marks are the means around their 10% and 90% points. Its count includes its share of the bonds, so a formally empty shell has one too.", "In our tests against measurement (in arXiv:1505.05245 and arXiv:2007.11150), r²SCAN put the d states of Zn and Cd 1.6 to 3.2 eV too high.", "Energies are from the valence-band top, and states are counted down to −12 eV, or −17 for K 3p and Cd 4d. A shell may have gaps between its marks, so its centre is a mean and needn't be a level. Weight in a distant band can pull a mark far out, and the centre too.", "The shares of the highest filled and the lowest empty state are means over any states that are degenerate with them. Those within 0.3 eV can differ, since a flatter band nearby can outweigh that state.", "These states are calculated without spin–orbit coupling, which would split Os 5d.", "The remaining notes are on the crystal's structure and ground state.", "The gap in r²SCAN is typically 20 to 30% too narrow, by our tests."], "caution": "Some of these results are doubtful; see the notes after them.", "values": {"filled_shells": {"K 3p": {"electrons_per_atom": 6.0, "centre_eV": -13.82, "lower_mark_eV": -13.9, "upper_mark_eV": -13.7}, "Os 5d": {"electrons_per_atom": 7.5, "centre_eV": -1.44, "lower_mark_eV": -4.5, "upper_mark_eV": -0.1}, "Cd 4d": {"electrons_per_atom": 10.0, "centre_eV": -8.23, "lower_mark_eV": -8.5, "upper_mark_eV": -7.7}, "H 1s": {"electrons_per_atom": 1.3, "centre_eV": -3.44, "lower_mark_eV": -6.3, "upper_mark_eV": -2.0}}, "shares_within_0.3_eV_of_the_valence_band_top_percent": {"Os 5d": 94, "H 1s": 1, "Cd 4d": 1, "the rest": 4}, "shares_within_0.3_eV_of_the_conduction_band_bottom_percent": {"Os 5d": 25, "H 1s": 17, "the rest": 58}, "shares_of_the_highest_filled_state_percent": {"Os 5d": 96, "Cd 4d": 1, "the rest": 2}, "shares_of_the_lowest_empty_state_percent": {"Os 5d": 27, "H 1s": 15, "the rest": 58}}, "structure": {"cell": {"a": 5.893, "c": 5.222}, "sites": [["K", "2d", "1/3", "2/3", 0.1932], ["Os", "1a", 0, 0, 0], ["Cd", "1b", 0, 0, 0.5], ["H", "6i", 0.1443, 0.8557, 0.8296]], "relaxed_in": "r²SCAN", "starting_structure": "a calculated one from the Alexandria database"}, "ground_state": {"method": "r²SCAN", "program": "our DFT code", "energy_above_hull_meV_per_atom": 6, "magnetic_order": "none"}, "notes_on_the_results": {"notes": ["The highest energy at which K 3p holds most of the states is −13.68 eV, and the next band begins 4.75 eV above that.", "The rest of the states lies in shells that aren't named, such as most elements' outer s, or in no orbital, as between the atoms. At the conduction-band bottom it is so large that the named shells are a poor description. Most metals' empty p shells aren't projected on, so their neighbours' counts and shares take in part of that weight."]}, "run_times": {"this_property": ["Our DFT code, r²SCAN single point with density of states (10 atoms, 5×5×5 k-mesh, 11×11×11 k-mesh for the density of states): 8 s on 16 vCPUs (Intel Xeon)."]}}